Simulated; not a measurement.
{"formula": "NaEu(CO3)2", "space_group": "Pmc2_1", "property": "lattice thermal conductivity", "of": {"temperature_K": 300}, "method": {"name": "harmonic phonons by finite displacements in r²SCAN", "program": "Our DFT code for the forces and phonopy 4.13 for the interpolation, with our own scripts for the force constants and sums", "known_error": "In our tests of r²SCAN, 11 of 136 crystals with a measured structure had an imaginary mode, and in 7 crystals whose lowest mode was at 20i to 73i cm⁻¹, VASP's lay within 9 cm⁻¹ of it."}, "notes": ["The remaining notes are on the crystal's structure and ground state.", "r²SCAN puts Eu's filled 4f levels too high, which narrows the gap of a compound of divalent Eu or closes it, and its volume can be 5% too small. It also binds trivalent Eu too weakly, by about 0.6 eV for each Eu atom beyond its usual error, in our test against measurement.", "Beside the open 4f shell of trivalent Ce, Eu or Yb, the gap in r²SCAN usually opens at the 4f levels, and was 4 to 8 times too narrow in our tests on five oxides.", "r²SCAN can choose the wrong magnetic order, or give one to a crystal that really has none."], "caution": "Some of these results are doubtful; see the notes after them.", "structure": {"cell": {"a": 5.11, "b": 6.359, "c": 6.996}, "sites": [["Na", "2a", 0, 0.0288, 0], ["Eu", "2b", 0.5, 0.3643, 0.3057], ["C", "2a", 0, 0.4729, 0.9724], ["C", "2b", 0.5, 0.082, 0.7166], ["O", "2a", 0, 0.3466, 0.3923], ["O", "2b", 0.5, 0.2658, 0.6412], ["O", "4c", 0.2207, 0.3823, 0.0064], ["O", "4c", 0.2876, 0.0164, 0.2531]], "relaxed_in": "r²SCAN", "starting_structure": "a guess, made by putting other elements into another crystal's structure, and relaxing or resizing it with learned potentials"}, "values": {"conductivity_W_per_m_K": null}, "ground_state": {"method": "r²SCAN", "program": "our DFT code", "energy_above_hull_meV_per_atom": 0, "magnetic_order": "ferromagnetic"}, "notes_on_the_results": {"notes": ["No conductivity was calculated, since the Boltzmann equation needs every phonon to be real.", "With so small a gap the electrons are smeared by 0.15 eV, as a metal's are, which can put some of them across it.", "There are imaginary modes at 1 of the 8 wavevectors that were calculated. The lowest calculated mode is 39i cm⁻¹ at Γ. It has 87% of its kinetic energy on O and 10% on Na. O moves furthest. So the crystal would distort at 0 K, unless zero-point motion prevents it. Heat can make such a structure stable, which harmonic phonons can't show.", "The remaining notes are on the crystal's structure and ground state.", "Its Eu has a moment of about 6 μB, which marks it as trivalent, or nearly so. The real trivalent ion has no moment in its ground state, since its orbital moment, which is left out here, cancels its spin. r²SCAN also puts its one empty majority-spin 4f level at or just above the Fermi level, which closes any real gap or makes it far too narrow."]}, "run_times": {"this_property": ["Our DFT code, r²SCAN single point, 272 runs (spin-polarised): from 28 s (20 atoms, 192 k-points) to 21 min (40 atoms, 240 k-points) on 16 vCPUs, summing to 16 h.", "phonopy, phonon spectrum and thermal properties from given force constants (20 atoms): 1 s on 4 vCPUs (AMD EPYC).", "phonopy, phonon density of states from given force constants (20 atoms): 2 s on 4 vCPUs (AMD EPYC).", "Together these used 257 vCPU-hours."]}}